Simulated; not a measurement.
{"material": "amorphous SiO₂/largely crystalline HfO₂ with an oxide layer of 50% In and 50% Na", "family": "dipole layers between amorphous silica and largely crystalline hafnia", "design": {"dopant": "Na", "codopant": "In", "share": 50}, "added_cations_1e14_per_cm2": {"In": 3.63, "Na": 3.63}, "method": "Learned potentials made this structure. NEP89 quenched the two films, and PET-MAD relaxed them, and then, with every mass set to 25 u, melted the middle of the stack at 5000 K, held it at 3200 K for 4.5 ps, cooled it to 1400 K in 9 ps and then to 100 K, and relaxed it. r²SCAN at 500 eV (PAW, Γ point, dipole correction) then relaxed it for up to 12 steps, towards 0.12 eV/Å. Atoms tagged 0 stayed where the potentials put them, and those tagged 2 moved as one body. The undoped stacks' and crystalline oxides' values were calculated beforehand in the DFT code, with the same PAW files. A threshold shift is the vacuum step of a blank, which is the same stack with a layer of HfO₂, less this stack's.", "check_against_measurements": "This method missed its check: for six elements, differences between mean shifts were 0.32 V off, where 0.25 was allowed and predicting no change gives 0.44. That supports a large change's direction, and not its size. The other quantities are unchecked. No measured shift was compared for In. No measured shift was compared for Na.", "limits": "There is no silicon channel, gate metal or fixed charge, and the layer was put at the interface by hand. The potentials have no explicit long-range electrostatics. PET-MAD's energies favour large dipoles more than r²SCAN's do, so it probably exaggerates differences between layers. The slab's free faces can set its gap. The melt's height is fixed by an assumed volume for each oxide, which the added thickness mostly repeats.", "note": "This is one small glass. Its step scatters from glass to glass by 0.6 to 1.2 V, depending on the layer, so only the mean of many is a prediction. A state's shares are as the DFT code divides it among the atoms, and another division would give other shares.", "zero_of_the_shifts": "The blank only adds HfO₂ to HfO₂, which should shift nothing, yet its vacuum step lies 0.26 ± 0.05 V from that of the stack with no layer, for an unknown cause. So the zero of these shifts is unsure by about that much, and those from the blank were mostly more negative than the measured ones.", "threshold_shift_of_all_cells_V": {"mean": -0.918, "standard_error": 0.085, "cells": 128, "mean_from_the_stack_with_no_layer": -0.653}, "r2SCAN": {"vacuum_step_hafnia_less_silica_eV": -1.699, "slab_gap_eV": 2.499, "highest_filled_state_shares": {"O": 0.93, "Si": 0.05, "Hf": 0.0, "Na": 0.02, "In": 0.0}, "lowest_empty_state_shares": {"O": 0.56, "Si": 0.03, "Hf": 0.12, "Na": 0.03, "In": 0.25}, "threshold_shift_V": 0.128, "largest_force_left_eV_per_angstrom": 0.097, "dopants": {"In": {"effective_coordination_number": 4.97, "oxygen_bond_angstrom": 2.134, "share_of_its_oxygens_on_Si": 0.39, "share_of_its_oxygens_on_Hf": 0.67}, "Na": {"effective_coordination_number": 4.19, "oxygen_bond_angstrom": 2.392, "share_of_its_oxygens_on_Si": 0.79, "share_of_its_oxygens_on_Hf": 0.26}}, "Si_O_Si_bridges": 41, "oxygens_on_one_Si": 14, "O_O_bonds": 0}, "structure_from_the_learned_potentials": {"cell_angstrom": [10.5, 10.5, 28.0], "elements": "O Si Si O O Si Si O O Si O O O O O O Si Si O O O O O Si O O O O O Si O O Si Si Si O O O O O Si O Si O O Si O Si O O O O O O Si Si Si O Si O Si O O O O O Si Si Si O O O O O O O Hf O O Hf Hf O Hf O Hf O O Hf O O O Hf O O Hf O Hf O O Hf O O O O Hf O O O Hf Hf O O O Hf O Hf O Hf O O O Hf O Hf O Hf O O O Hf O O Hf O O Hf O Hf O O O Hf O O O Na Na In Na In O O O O Na O O In O In", "tags": "0111011010010010000011001111000001011000110100110100011000110100110110001221211212112121121222211112112222122112222121112112211212111221221121221111111111111111", "positions_angstrom": [[3.617, 1.126, 7.19], [0.153, 0.864, 11.71], [7.17, 2.237, 10.944], [7.768, 1.072, 9.93], [2.63, 7.328, 5.364], [5.924, 6.861, 12.429], [2.938, 1.749, 11.423], [6.095, 4.151, 5.6], [7.548, 6.837, 12.625], [1.507, 3.139, 5.986], [9.418, 0.23, 5.817], [1.37, 7.864, 9.58], [2.141, 4.634, 5.747], [0.182, 6.115, 5.809], [6.244, 1.424, 12.014], [10.441, 2.784, 5.654], [6.279, 2.517, 5.791], [1.749, 6.162, 6.14], [7.219, 9.412, 6.669], [8.988, 1.961, 7.74], [3.571, 0.393, 11.923], [6.038, 2.9, 9.974], [2.459, 2.173, 5.09], [8.832, 9.543, 6.77], [5.675, 6.655, 10.824], [4.105, 8.785, 10.384], [0.83, 5.273, 10.112], [3.888, 10.318, 16.245], [9.32, 8.074, 6.374], [2.61, 7.685, 8.459], [4.846, 8.746, 6.13], [6.202, 2.205, 7.39], [6.778, 5.261, 6.591], [0.601, 8.964, 13.383], [9.443, 6.507, 6.745], [10.262, 1.1, 10.125], [3.909, 2.535, 16.047], [1.699, 2.822, 7.581], [9.465, 6.393, 8.377], [7.808, 2.2, 5.339], [9.184, 6.769, 12.378], [5.005, 0.999, 14.241], [3.26, 8.761, 5.907], [9.601, 5.304, 12.96], [5.09, 1.649, 5.074], [9.194, 1.832, 6.115], [3.012, 1.741, 9.769], [4.727, 1.126, 15.832], [9.324, 9.931, 8.269], [9.595, 7.109, 10.862], [3.969, 6.852, 8.773], [2.619, 8.9, 7.384], [6.53, 4.688, 8.091], [0.691, 9.861, 11.988], [5.215, 2.105, 13.077], [3.077, 2.262, 8.217], [6.088, 8.315, 7.036], [6.265, 6.781, 6.546], [0.157, 6.611, 9.654], [1.384, 1.971, 11.855], [3.602, 1.123, 5.559], [3.919, 2.782, 12.277], [8.343, 5.433, 6.246], [1.749, 6.509, 7.747], [8.084, 3.312, 11.668], [2.015, 8.138, 13.414], [5.746, 3.326, 8.468], [9.109, 0.885, 8.997], [4.994, 7.622, 9.74], [5.972, 8.356, 8.669], [3.092, 10.142, 5.057], [4.138, 3.494, 8.317], [1.419, 6.132, 19.179], [0.296, 7.876, 20.92], [0.345, 9.627, 22.875], [1.48, 9.582, 19.275], [1.71, 9.625, 21.4], [1.416, 7.906, 17.153], [4.191, 2.36, 18.855], [6.959, 2.618, 21.418], [10.49, 7.819, 18.732], [5.548, 0.873, 20.93], [8.029, 2.696, 17.252], [6.077, 1.154, 16.862], [9.551, 4.369, 22.51], [9.84, 7.932, 13.333], [8.403, 9.623, 22.94], [10.421, 4.451, 18.802], [5.965, 3.33, 13.871], [8.071, 4.368, 21.132], [3.558, 5.62, 15.622], [6.959, 6.119, 21.418], [3.146, 9.623, 22.934], [8.405, 6.123, 22.94], [1.71, 2.624, 21.397], [7.909, 9.972, 15.176], [5.492, 8.017, 18.782], [7.141, 5.66, 15.19], [9.53, 1.206, 12.811], [6.962, 9.62, 21.414], [1.676, 0.929, 17.432], [3.81, 7.567, 17.852], [5.589, 2.619, 22.891], [5.544, 4.368, 20.932], [1.709, 6.125, 21.4], [2.825, 7.876, 21.116], [9.233, 0.95, 16.973], [8.074, 7.87, 21.127], [9.549, 7.871, 22.51], [5.42, 4.18, 18.827], [6.337, 6.069, 19.117], [5.545, 7.864, 20.931], [8.404, 2.618, 22.944], [9.551, 0.872, 22.509], [5.59, 6.117, 22.891], [2.676, 9.477, 17.613], [0.294, 4.374, 20.918], [5.502, 0.841, 18.857], [8.956, 4.428, 17.251], [6.239, 4.034, 16.998], [0.346, 2.624, 22.876], [2.605, 2.829, 17.649], [6.788, 2.565, 19.178], [4.292, 4.372, 22.512], [5.589, 9.621, 22.881], [2.501, 6.116, 17.285], [9.347, 6.148, 19.1], [2.828, 0.873, 21.114], [9.509, 9.659, 18.867], [4.293, 7.872, 22.512], [4.232, 9.79, 18.903], [6.771, 9.69, 19.201], [0.088, 0.879, 18.762], [2.824, 4.377, 21.116], [0.345, 6.123, 22.876], [9.278, 0.726, 14.807], [0.299, 0.878, 20.918], [4.294, 0.871, 22.511], [1.417, 2.702, 19.311], [1.272, 4.348, 17.186], [8.076, 0.871, 21.124], [5.334, 4.806, 15.144], [3.147, 2.624, 22.927], [3.147, 6.126, 22.931], [5.126, 5.762, 13.307], [7.034, 8.061, 14.671], [2.616, 5.905, 13.465], [3.557, 8.967, 12.375], [5.232, 0.188, 9.929], [8.116, 9.489, 17.239], [0.373, 9.999, 14.608], [6.579, 7.959, 17.123], [8.457, 2.639, 15.162], [5.407, 8.302, 12.952], [10.286, 3.814, 11.185], [9.264, 7.742, 17.063], [3.645, 4.702, 18.205], [7.883, 6.202, 17.244], [9.428, 2.593, 18.843], [8.103, 4.096, 13.701]]}, "structure_after_r2SCAN": {"cell_angstrom": [10.5, 10.5, 28.0], "elements": "O Si Si O O Si Si O O Si O O O O O O Si Si O O O O O Si O O O O O Si O O Si Si Si O O O O O Si O Si O O Si O Si O O O O O O Si Si Si O Si O Si O O O O O Si Si Si O O O O O O O Hf O O Hf Hf O Hf O Hf O O Hf O O O Hf O O Hf O Hf O O Hf O O O O Hf O O O Hf Hf O O O Hf O Hf O Hf O O O Hf O Hf O Hf O O O Hf O O Hf O O Hf O Hf O O O Hf O O O Na Na In Na In O O O O Na O O In O In", "tags": "0111011010010010000011001111000001011000110100110100011000110100110110001221211212112121121222211112112222122112222121112112211212111221221121221111111111111111", "positions_angstrom": [[3.617, 1.126, 7.19], [0.212, 0.807, 11.606], [7.226, 2.225, 10.886], [7.84, 1.062, 9.907], [2.63, 7.328, 5.364], [5.976, 6.777, 12.325], [2.961, 1.715, 11.378], [6.095, 4.151, 5.6], [7.594, 6.79, 12.547], [1.507, 3.139, 5.986], [9.418, 0.23, 5.817], [1.37, 7.889, 9.56], [2.141, 4.634, 5.747], [0.182, 6.115, 5.809], [6.3, 1.352, 11.898], [10.441, 2.784, 5.654], [6.279, 2.517, 5.791], [1.749, 6.162, 6.14], [7.219, 9.412, 6.669], [8.988, 1.961, 7.74], [3.634, 0.372, 11.857], [6.067, 2.889, 9.958], [2.459, 2.173, 5.09], [8.832, 9.543, 6.77], [5.756, 6.61, 10.722], [4.129, 8.746, 10.403], [0.879, 5.322, 10.145], [3.925, 10.285, 16.037], [9.32, 8.074, 6.374], [2.61, 7.685, 8.459], [4.846, 8.746, 6.13], [6.202, 2.205, 7.39], [6.778, 5.261, 6.591], [0.651, 8.932, 13.295], [9.443, 6.507, 6.745], [10.365, 1.1, 10.029], [3.959, 2.495, 15.76], [1.699, 2.822, 7.581], [9.465, 6.393, 8.377], [7.808, 2.2, 5.339], [9.232, 6.755, 12.318], [5.054, 0.862, 14.036], [3.26, 8.761, 5.907], [9.671, 5.296, 12.889], [5.09, 1.649, 5.074], [9.194, 1.832, 6.115], [3.002, 1.704, 9.739], [4.775, 1.074, 15.604], [9.324, 9.931, 8.269], [9.604, 7.149, 10.81], [3.969, 6.852, 8.773], [2.619, 8.9, 7.384], [6.53, 4.688, 8.091], [0.758, 9.809, 11.887], [5.248, 2.024, 12.93], [3.077, 2.262, 8.217], [6.088, 8.315, 7.036], [6.265, 6.781, 6.546], [0.175, 6.626, 9.635], [1.417, 1.921, 11.846], [3.602, 1.123, 5.559], [3.954, 2.76, 12.191], [8.343, 5.433, 6.246], [1.749, 6.509, 7.747], [8.12, 3.317, 11.604], [2.055, 8.095, 13.353], [5.746, 3.326, 8.468], [9.158, 0.886, 8.967], [5.008, 7.604, 9.724], [5.972, 8.356, 8.669], [3.092, 10.142, 5.057], [4.138, 3.494, 8.317], [1.447, 6.063, 18.88], [0.327, 7.807, 20.622], [0.376, 9.559, 22.577], [1.504, 9.512, 18.98], [1.742, 9.557, 21.102], [1.413, 7.84, 16.851], [4.188, 2.289, 18.555], [6.991, 2.55, 21.12], [10.513, 7.756, 18.445], [5.579, 0.805, 20.632], [8.042, 2.636, 17.031], [6.113, 1.104, 16.621], [9.582, 4.301, 22.212], [9.881, 7.919, 13.27], [8.434, 9.554, 22.642], [10.447, 4.387, 18.516], [6.004, 3.215, 13.755], [8.102, 4.3, 20.834], [3.493, 5.528, 15.294], [6.99, 6.051, 21.12], [3.177, 9.555, 22.636], [8.436, 6.054, 22.642], [1.741, 2.556, 21.099], [7.901, 9.941, 14.954], [5.48, 7.943, 18.491], [7.102, 5.6, 15.004], [9.518, 1.123, 12.626], [6.994, 9.552, 21.116], [1.69, 0.87, 17.147], [3.818, 7.497, 17.53], [5.62, 2.55, 22.592], [5.575, 4.3, 20.634], [1.74, 6.057, 21.102], [2.857, 7.807, 20.818], [9.244, 0.89, 16.765], [8.105, 7.802, 20.828], [9.581, 7.803, 22.212], [5.409, 4.103, 18.549], [6.347, 5.997, 18.822], [5.576, 7.796, 20.633], [8.435, 2.55, 22.645], [9.583, 0.804, 22.211], [5.621, 6.049, 22.593], [2.681, 9.396, 17.333], [0.325, 4.306, 20.62], [5.478, 0.761, 18.585], [8.966, 4.369, 17.001], [6.252, 3.939, 16.754], [0.378, 2.556, 22.578], [2.609, 2.769, 17.343], [6.786, 2.486, 18.915], [4.324, 4.304, 22.214], [5.62, 9.553, 22.583], [2.495, 6.05, 16.957], [9.373, 6.088, 18.833], [2.859, 0.805, 20.816], [9.536, 9.59, 18.618], [4.324, 7.803, 22.214], [4.228, 9.7, 18.651], [6.779, 9.626, 18.908], [0.109, 0.819, 18.478], [2.855, 4.309, 20.818], [0.377, 6.054, 22.578], [9.279, 0.677, 14.604], [0.33, 0.81, 20.62], [4.325, 0.803, 22.212], [1.445, 2.647, 19.012], [1.274, 4.276, 16.883], [8.108, 0.803, 20.825], [5.292, 4.698, 14.937], [3.178, 2.556, 22.629], [3.178, 6.057, 22.633], [5.172, 5.617, 13.102], [7.007, 8.034, 14.529], [2.589, 5.776, 13.075], [3.621, 8.964, 12.39], [5.31, 0.136, 9.91], [8.121, 9.433, 17.007], [0.42, 10.0, 14.492], [6.575, 7.912, 16.854], [8.504, 2.586, 14.969], [5.436, 8.187, 12.906], [10.313, 3.782, 11.09], [9.263, 7.685, 16.802], [3.659, 4.642, 17.88], [7.889, 6.142, 16.989], [9.449, 2.538, 18.604], [8.123, 4.119, 13.598]]}, "run_times": ["melt and quench of 2 cells with the learned potential PET-MAD, 64 runs (160 atoms): 1,886 to 6,805 s each on 4 vCPUs (AMD EPYC, Intel Xeon).", "r²SCAN relaxation, 128 runs (160 atoms): 115 to 591 s each on 16 vCPUs (AMD EPYC, Intel Xeon).", "HSE06 single point, 4 runs (160 atoms): 429 to 851 s each on 16 vCPUs (AMD EPYC, Intel Xeon)."]}